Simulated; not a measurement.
{"formula": "K2AgBi", "space_group": "Cmcm", "property": "lattice thermal conductivity", "of": {"temperature_K": 600}, "method": {"name": "the phonons' Boltzmann equation with three-phonon, four-phonon and isotope scattering, and wave-like tunnelling between branches, on forces from r²SCAN+rVV10", "program": "The DFT code, phono3py 4.13 and FourPhonon 1.3, with our own scripts for the force constants", "known_error": "In our tests near 300 K, some in PBEsol, crystals that were too anharmonic for this method or had imaginary modes came out at 0.3 to 4 times the measured value."}, "notes": ["Wavevectors q are in the reciprocal axes of the conventional cell.", "The vibrations are calculated without spin–orbit coupling, which can shift them with such heavy atoms.", "The remaining notes are on the crystal's structure and ground state.", "The gap in r²SCAN+rVV10 is typically 20 to 30% too narrow, by our tests.", "With spin–orbit coupling a gap in r²SCAN+rVV10 is usually too narrow, so it needn't be nearer the real one than the gap without."], "caution": "Some of these results are doubtful; see the notes after them.", "structure": {"cell": {"a": 10.543, "b": 8.387, "c": 6.286}, "sites": [["K", "8g", 0.1732, 0.3486, 0.25], ["Ag", "4a", 0, 0, 0], ["Bi", "4c", 0, 0.7271, 0.25]], "relaxed_in": "r²SCAN+rVV10", "starting_structure": "a measured one from the Crystallography Open Database"}, "values": {"conductivity_W_per_m_K": null}, "ground_state": {"method": "r²SCAN+rVV10", "program": "dft", "energy_above_hull_meV_per_atom": 0, "magnetic_order": "none"}, "notes_on_the_results": {"notes": ["The conductivity isn't settled, since in displacements as large as thermal motion's at 600 K the cubic forces are 40.0% of the harmonic ones, and we trust force constants of the lattice at rest only up to 30%. The fitted force constants give no imaginary phonon.", "Its phonons' widths are on average 16.2% of their frequencies, counting none as over 100%, where we trust this perturbation theory only up to 8%. Without four-phonon scattering, whose calculated rates are unsure once they are so high, the mean width would be 6.0%. The solution itself came to 0.40 W/(m K), as a mean over directions. That and the figures below may be far off, and count as no values. In our tests, crystals that were too anharmonic mostly came out at 0.4 to 0.9 times their measured conductivities, but CuI at 4 times. The force constants were fitted to the forces in 140 randomly displaced supercells, with Born charges found by perturbation theory with r²SCAN.", "By direction, the solution came to 0.40 W/(m K) along a, 0.37 along b and 0.43 along c.", "The heat capacity is 1.19 MJ/(m³ K). In displacements as large as classical thermal motion's, the cubic forces are 40% of the harmonic ones. The strongest bonds set that figure, which says little of a loosely held atom. Over all the modes, most of which carry little heat, the phonons' widths are on average 16.2% of their frequencies, and would be 6.0% without four-phonon scattering. Four-phonon collisions make 27% of the scattering of those that carry the heat.", "Half of the heat is carried by phonons below 20 cm⁻¹, and nine tenths below 87, in a spectrum that reaches 175. Half is carried by free paths of over 9.4 nm, in modes that hold 0.72% of the heat capacity. Half is carried by phonons that are faster than 1.4 km/s, and half by those that live longer than 5.4 ps. These medians follow whichever modes still carry the heat, so more scattering can raise them.", "By frequency, in steps of 20 cm⁻¹ from zero, the shares of the heat are 48, 32, 2, 5, 6 and 4%, with 3% above 120. By branch, counted from the lowest at each wavevector, the first 6 carry 27, 29, 24, 1, 0 and 0%, and the other 18 together 19%.", "These are the 8 modes with the largest shares of the heat on this mesh of 1,386 wavevectors, each with its number of equivalent wavevectors, its frequency, speed and lifetime, and their joint share: branch 3 at q = (1/7, 0, 0), ×2, 13 cm⁻¹, 2.8 km/s, 31 ps, 3.0%; branch 2 at q = (1/7, 1/9, 1/11), ×8, 13 cm⁻¹, 2.0 km/s, 18 ps, 2.9%; branch 3 at q = (0, 1/9, 0), ×2, 12 cm⁻¹, 2.6 km/s, 30 ps, 2.5%; branch 2 at q = (1/7, 0, 0), ×2, 6 cm⁻¹, 1.2 km/s, 110 ps, 2.2%; branch 3 at q = (1/7, 1/9, 1/11), ×8, 20 cm⁻¹, 2.5 km/s, 8.5 ps, 2.0%; branch 2 at q = (1/7, 1/9, 0), ×4, 11 cm⁻¹, 1.7 km/s, 34 ps, 2.0%; branch 1 at q = (0, 0, 1/11), ×2, 6 cm⁻¹, 1.3 km/s, 88 ps, 2.0%; branch 1 at q = (1/7, 1/9, 0), ×4, 10 cm⁻¹, 1.7 km/s, 31 ps, 1.9%. The modes nearest Γ also stand for the longer waves that the mesh misses, so their shares, and those of the lowest frequencies, depend on the mesh. The four-phonon rates are sampled at random, so the lifetime and share of a mode that is scattered mostly that way can be far off.", "It would be 39% higher without four-phonon scattering, the same with one isotope of each element, and the same by relaxation times. Tunnelling between modes gives 24% of it, or 0.10 W/(m K), which is left out of the shares of the heat above. Our own correction for the longest sound waves, which phono3py's mesh samples poorly, gives 10% of the conductivity. In grains of 100 nm, whose walls scatter every phonon, it is 0.35 W/(m K), or 87% as much. That includes 0.10 W/(m K) of tunnelling, which was calculated again with the walls' scattering added to the modes' widths. Of the heat in those grains, tunnelling aside, half is carried below 24 cm⁻¹ and nine tenths below 93, and the lowest three branches carry 76%. With tunnelling, the conductivity within such a grain is 0.34 W/(m K) along a, 0.32 along b and 0.38 along c. Tunnelling isn't calculated again for the mean values without four-phonon scattering and with one isotope of each element, but is held at 0.10 W/(m K).", "By the fitted force constants, the lowest optical mode at Γ is 48 cm⁻¹, with 84% of its kinetic energy on Ag and 13% on Bi; and the lowest mode of the waves that double the cell, at the zone-boundary point q = (1, 0, 0), is 16 cm⁻¹, moving the atoms mostly along a, with 65% of its kinetic energy on Bi and 35% on K. Under 40 cm⁻¹ the fit can be off by tens of cm⁻¹, and can hide a weak instability. A mode can be low because its atoms are heavy, so these shares needn't show which atom is held most loosely.", "At 600 K its phonons are strongly damped. Heat then also shifts their frequencies, which is left out, and can change the value by a third or more.", "A separate calculation of its harmonic spectrum, by frozen waves, found no imaginary mode at its own wavevectors.", "The remaining notes are on the crystal's structure and ground state.", "The crystal's relaxation began in space group C222_1 with 8 atoms in the primitive cell, and ended within 0.03 Å of the higher symmetry of space group Cmcm."]}, "run_times": {"this_property": ["Drawing of randomly displaced supercells: 1 s on 4 vCPUs (AMD EPYC).", "r²SCAN+rVV10 single point, 114 runs: from 8 s (24 atoms, 12 k-points) to 23 s (24 atoms, 3×3×3 k-mesh) on 16 vCPUs, summing to 24 min.", "r²SCAN+rVV10 single point, 30 runs: from 15 s (24 atoms, 6 k-points) to 28 s (32 atoms, 4 k-points) on 4 vCPUs (AMD EPYC), summing to 11 min.", "r²SCAN DFPT permittivity and Born charges with their ground state (8 atoms, 105 k-points, further k-points of its own for the field's response): 48 s on 16 vCPUs (AMD EPYC).", "phono3py and FourPhonon, phonon Boltzmann transport with three-phonon scattering and randomly sampled four-phonon processes, after a fit of force constants to given forces (8 atoms, 1,386 three-phonon q-points): 5.2 min on 16 vCPUs (AMD EPYC).", "Together these used 8.7 vCPU-hours."]}}